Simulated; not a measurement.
{"formula": "Y6MnTe2", "space_group": "P-62m", "property": "plasma frequency and Fermi velocity", "method": {"name": "r²SCAN+rVV10", "program": "The DFT code and BoltzTraP2 26.3.1", "known_error": "In our tests on 28 metals, its plasma frequencies missed the measured ones by 13% in the median and were mostly too high, most of all in the magnets Fe and FeSn, at 1.7 and 2.6 times the measured."}, "notes": ["BoltzTraP2 interpolated the bands from 192 irreducible k-points. The sums over the Fermi surface are at 300 K, without spin–orbit coupling. The plasma frequency is Drude's, unscreened. All electrons are taken to have one mean free path λ, which isn't calculated. Correlations that make electrons heavier are left out.", "These are the figures of the magnetic order that is given, and can change much with that order.", "The remaining notes are on the crystal's structure and ground state.", "r²SCAN+rVV10 can give a metal moments that are too large, or that the real one lacks, and can choose the wrong order."], "structure": {"cell": {"a": 8.266, "c": 4.18}, "sites": [["Y", "3f", 0.3978, 0, 0], ["Y", "3g", 0.758, 0, 0.5], ["Mn", "1a", 0, 0, 0], ["Te", "2d", "1/3", "2/3", 0.5]], "relaxed_in": "r²SCAN+rVV10", "starting_structure": "a calculated one, made by putting other elements into a structure from the Materials Project or the Crystallography Open Database and relaxing it with the learned potential PET-OMat"}, "values": {"plasma_frequency_eV": 1.79, "rms_fermi_velocity_1e5_m_per_s": 2.55, "resistivity_times_mean_free_path_1e-16_ohm_m2": 44.0, "lowest_plasma_frequency_eV": 1.43, "highest_plasma_frequency_eV": 2.34, "resistivity_times_mean_free_path_along_best_axis_1e-16_ohm_m2": 27.4, "resistivity_times_mean_free_path_along_worst_axis_1e-16_ohm_m2": 63.2, "spin_polarisation_of_current_percent": -14}, "ground_state": {"method": "r²SCAN+rVV10", "program": "dft", "energy_above_hull_meV_per_atom": 5, "magnetic_order": "ferrimagnetic"}, "notes_on_the_results": {"notes": ["The plasma frequency is 1.43 eV in the ab plane and 2.34 along c, with a root mean square of 1.79.", "The resistivity times λ is 63.2 × 10⁻¹⁶ Ω m² in the ab plane and 27.4 along c, with a harmonic mean of 44.0.", "The mean plasma frequency is 1.17 eV for the majority spin and 1.35 eV for the minority spin, which add in squares. In these sums the two spins have 0.29 and 0.23 states per eV and atom, with root-mean-square velocities of 2.23 and 2.91 × 10⁵ m/s. With one relaxation time, the current's spin polarisation is 14%, in favour of the minority spin."]}, "run_times": {"this_property": ["r²SCAN+rVV10 single point with band energies, 5 runs (9 atoms, 432 k-points, spin-polarised): from 26 s (bands at 42 k-points) to 63 s (bands at 320 k-points) on 16 vCPUs (AMD EPYC), summing to 3.3 min.", "BoltzTraP2, band interpolation and Boltzmann transport, 3 runs (9 atoms): from 5 s (12 bands, 90 irreducible k-points) to 7 s (13 bands, 192 irreducible k-points) on 4 vCPUs (AMD EPYC), summing to 18 s.", "Together these used 54 vCPU-minutes."]}}